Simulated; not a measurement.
{"step": "Ir(cod)(Cp)* → Ir(Cp)* + cod*", "covered_by": "NH*, 9 in the cell, or 5.6 a nm²", "abbreviations": {"cod": "1,5-cyclooctadiene, C8H12", "Cp": "cyclopentadienyl, C5H5"}, "face": "Ir(111)", "about": "Part of a network of reactions for the thermal atomic layer deposition of Ir on itself. The slab was cut from the crystal at rev-vdW-DF2's lattice (a = 3.859 Å), and is 11.1 Å thick, with its lowest 67% of atoms held. In rev-vdW-DF2's tests of this slab with Cl, CO and an adatom, a finer k-mesh than the energies' moved an energy of adsorption by up to 0.02 eV (1.0%), a wider cell (where the site was the same) by 0.05 eV (2.3%), and more held layers by 0.06 eV (2.9%), where the percentages are of those energies' mean size.", "method": "Plane-wave PAW DFT in our DFT code. rev-vdW-DF2 made the structures and vibrations, from starts that learned potentials proposed, and r²SCAN+rVV10, optB88-vdW and RPBE are single points on those structures. optB88-vdW is close kin to rev-vdW-DF2, so their agreement shows little. RPBE has no dispersion, so it binds large fragments too weakly, to the slab and to each other. A star marks what is adsorbed. Energies are electronic, with no zero-point energy unless they say so. PET-MAD ran with D3 dispersion. The slab is Ir150, with its lowest 100 atoms held, in a cell of 1.61 nm² by 32.5 Å, with a dipole correction. Its k-mesh is 2×2 shifted for structures and 3×3 shifted for energies, which are extrapolated from a Gaussian smearing of 0.2 eV. Each energy had a search for lower electronic states. rev-vdW-DF2's also tested for a magnet, and the other methods have spin only where it found one. In a bond or a structure the slab's atoms are marked (s) and the layer's (l), and z is from the slab's highest atom under the layer alone. Atoms count as bonded within 1.22 times the sum of their covalent radii plus 0.1 Å, and hollows of different stacking aren't told apart. Wavenumbers are with the slab held still, so by the reduced mass the stretch of a bond to one of its atoms is too low, by up to about half where that atom is much the lighter. The layer is held still too, so the stretch of a heavy atom's bond to one of its light atoms can be several times too low. The layer's copies are spectators, and whatever the equation names is added to them. Every structure has that same count, which stay whole on the slab but are arranged anew, and its energy is taken against the layer alone, as its own search arranged it, which needn't be the lowest way. What is added can squeeze the spectators into the rest of a small cell, which can cost more than on a wide face at this coverage. Only a metal atom that is added, bare or in a complex, may bond to spectators, and not if one of its ligands is their like. Any other bond to one counts as another species, and so as another step. Whether such a layer would form, or last at a process's temperature, isn't tested here. Each reactant and product is at its lowest found, in a cell of its own with the whole layer. But Ir(cod)(Cp)* was sought by landing the free molecule, so a lower form may lie behind a barrier. A path may pass through such a form, and the values still count from the given one.", "the_layer_alone_in_rev-vdW-DF2": {"copies_by_their_bonds": {"N to 3 Ir": 9}}, "search": "The learned potential PET-MAD began 64 scans, tried tops in 96 further arrangements of the spectators, and refined the lowest. DFT tried 1 of its lowest paths, and a lower one may exist. Moves between sites, of the spectators too, are taken to be faster than the step.", "known_errors": ["Against 15 barriers of small molecules on Ru, Rh, Ir and NiAl, derived from measurements (three are those of functionals that match molecular beams, one of them RPBE), the mean absolute error was 0.41 eV (46% of the mean size) in rev-vdW-DF2, 0.50 (55%) in r²SCAN+rVV10, 0.35 (39%) in optB88-vdW and 0.16 (18%) in RPBE. On average rev-vdW-DF2 put the 7 from the gas 0.56 eV (77%) too low, the 5 splittings on the surface 0.29 eV (31%) too low and the 3 recombinations 0.28 eV (22%) too high. In rev-vdW-DF2, 29 differences between them of over 0.2 eV (0.87 on average) were 58% off, and 86% had the right sign. So rev-vdW-DF2 missed our pass mark (0.2 eV and 25%, with differences under 50% off and 85% right in sign). RPBE met it. Trends between faces are barely tested. No measured case had a halogen, a precursor or a large ligand, or was on Mo or a silicide.", "In all 26 whole reactions that were checked against tabulated enthalpies (of metal halides, carbonyls and RuO₄), all four methods put the way from the gaseous precursor to the film too far uphill, by a mean 1.6 to 1.9 eV a molecule (47% to 57% of the mean size). Their spread doesn't show this error, and how it's shared among the steps is unknown.", "That check is of clean faces. Among spectators only two values were checked, water's binding among O on Ru and CO's barrier to burning among O on Rh (with 0.44 of a layer, against the measured 0.5), and the mean absolute error was 0.18 eV (20% of the mean size) in rev-vdW-DF2, 0.33 (37%) in r²SCAN+rVV10, 0.18 (21%) in optB88-vdW and 0.27 (30%) in RPBE. These are too few for a pass.", "A lower arrangement may exist. A fragment that is no step's reactant has seldom had such a start.", "Of 161 random states and tops on covered faces, a search twice as long from another seed found one lower by over 0.1 eV for 29 (18%), by 1.12 eV at most, and only a higher one for 25. It found one for 1 of the 2 that had none.", "In 14 random cases with no spin in the narrower cells, VASP's r²SCAN+rVV10 gave the saddles' heights over their two ends within 0.008 eV of this program's on average (1.0% of their mean size), and 0.04 eV at worst."], "outcome": "The top is a saddle that was converged on DFT's forces, with a negative curvature along its mode. DFT relaxations from its two sides gave the structures before and after it. Those could stop at 0.05 eV/Å, so either may be a shelf and no true minimum. It's the highest point of a path of several stages, not all of which DFT followed. The reactants are still whole on both sides of this saddle, so it only changes how they're bound. A further search went on from there towards the products, and its top lies 1.17 eV lower in rev-vdW-DF2.", "top_above_the_reactants_eV": {"covered": {"rev-vdW-DF2": 2.23, "r²SCAN+rVV10": 2.34, "optB88-vdW": 2.14, "RPBE": 2.1, "range": "0.24 eV, 11% of their mean size (0.20 eV without RPBE)"}, "clean": {"rev-vdW-DF2": 1.73, "r²SCAN+rVV10": 1.73, "optB88-vdW": 1.75, "RPBE": 2.17}}, "top_above_the_free_molecule_eV": {"covered": {"rev-vdW-DF2": 1.2, "r²SCAN+rVV10": 1.07, "optB88-vdW": 0.91, "RPBE": 2.36, "range": "1.45 eV, 105% of their mean size (0.29 eV without RPBE)", "signs": "agree"}, "clean": {"rev-vdW-DF2": 0.51, "r²SCAN+rVV10": 0.17, "optB88-vdW": 0.46, "RPBE": 2.67}}, "rise_of_the_top_from_the_clean_face_eV": {"rev-vdW-DF2": 0.69, "r²SCAN+rVV10": 0.9, "optB88-vdW": 0.45, "RPBE": -0.32, "range": "1.22 eV, 207% of their mean size (0.45 eV without RPBE)", "signs": "differ, but only by RPBE's"}, "rates": {"about": "By transition-state theory, at kT/h over the highest in free energy of the top and the two sides, with no tunnelling, diffusion or count of equivalent paths. Where two fragments meet, a constant is per site, and is to be multiplied by both coverages. The adsorbate's atoms vibrate harmonically on a rigid slab, with imaginary modes and those under 50 cm⁻¹ raised to that, which understates the entropy of what is loosely bound. They leave out the layer's own vibrations and the entropy of its arrangements. The products apart have no energy here, so no rise to them is counted.", "°C": [200, 300, 400], "forward": {"rev-vdW-DF2_zero_point_change_to_the_top_eV": -0.07, "rev-vdW-DF2_prefactor_over_the_top_at_300_°C_per_s": "4.1e+13", "log10_rate_constant_per_s": {"rev-vdW-DF2": [-9.5, -5.4, -2.5], "r²SCAN+rVV10": [-10.6, -6.3, -3.3], "optB88-vdW": [-8.5, -4.6, -1.8], "RPBE": [-8.1, -4.2, -1.5], "range": [2.5, 2.1, 1.8], "range_without_RPBE": [2.1, 1.7, 1.5]}}, "from_the_gas": {"about": "Of an ideal gas that is trapped at every collision, and then either leaves or takes this step, on 15 sites a nm². It assumes a free way to where the path begins, which may be a ready hole in the layer, so the real chance may be orders of magnitude lower.", "collisions_per_site_and_s_at_10_Pa": [4200.0, 3800.0, 3500.0], "log10_chance_per_collision_if_the_way_in_is_free": {"rev-vdW-DF2": [-17.1, -14.7, -13.0], "r²SCAN+rVV10": [-15.7, -13.5, -12.0], "optB88-vdW": [-14.0, -12.1, -10.8], "RPBE": [-29.4, -24.8, -21.6], "range": [15.4, 12.7, 10.8], "range_without_RPBE": [3.1, 2.6, 2.2]}}}, "in_rev-vdW-DF2": {"apart": {"Ir(cod)(Cp)*": "it lies clear of the slab"}, "along_the_path": {"before": {"eV_against_the_top_on_the_structures_mesh": -2.23, "parting_Ir1–C14_Å": 2.12, "bonded": "it lies clear of the slab"}, "top": {"eV_against_the_top_on_the_structures_mesh": 0.0, "parting_Ir1–C14_Å": 2.09, "bonded": "no bond to the slab"}, "after": {"eV_against_the_top_on_the_structures_mesh": -1.0, "parting_Ir1–C14_Å": 2.15, "bonded": "Ir to 2 Ir"}}, "at_the_top": {"bonds_to_the_slab_Å": "none, and the nearest contact is 2.64 Å", "own_bonds_Å": {"C2–C4": 1.34, "C4–C6": 1.5, "C6–C9": 1.54, "Ir1–C12": 2.1, "C9–C12": 1.53, "Ir1–C14": 2.09, "C12–C14": 1.47, "C14–C16": 1.52, "C2–C19": 1.5, "C16–C19": 1.54, "Ir1–C22": 2.15, "Ir1–C24": 2.2, "C22–C24": 1.47, "Ir1–C26": 2.27, "C24–C26": 1.41, "Ir1–C28": 2.17, "C26–C28": 1.45, "Ir1–C30": 2.25, "C22–C30": 1.42, "C28–C30": 1.44}, "bader_charge_e": -0.03, "bader_charges_e": {"Ir1": 0.39, "C2": -0.04, "C4": -0.04, "C6": 0.05, "C9": 0.05, "C12": -0.21, "C14": -0.17, "C16": 0.06, "C19": 0.06, "C22": -0.09, "C24": -0.09, "C26": -0.09, "C28": -0.1, "C30": -0.08}, "work_function_eV": {"the_layer_alone": 3.59, "with_it": 3.58}, "wavenumbers_cm-1": "102i 17 25 34 44 47 58 62 91 102 138 171 208 261 296 304 317 339 387 411 442 467 495 544 552 619 667 712 743 749 780 785 795 806 820 837 859 871 875 886 902 944 958 969 980 998 1002 1004 1027 1036 1058 1083 1096 1144 1175 1180 1204 1221 1235 1255 1288 1302 1312 1315 1322 1336 1341 1355 1372 1388 1406 1424 1426 1433 1460 1642 2862 2883 2883 2906 2922 2923 2923 2939 2942 3003 3017 3038 3081 3103 3128 3140 3155", "to_the_nearest_spectators_Å": ["H11–H(l) 2.38", "H15–H(l) 2.42", "Ir1–H(l) 2.48"], "structure_Å": "Ir1 0.00 0.00 4.05; C2 -0.18 2.12 6.65; H3 -0.15 1.49 7.55; C4 0.99 2.32 6.01; H5 1.88 1.86 6.46; C6 1.26 3.11 4.75; H7 1.58 4.13 5.03; H8 2.13 2.65 4.27; C9 0.14 3.20 3.70; H10 -0.60 3.98 3.98; H11 0.60 3.55 2.76; C12 -0.59 1.89 3.37; H13 -0.72 1.80 2.28; C14 -1.68 1.24 4.09; H15 -2.42 0.79 3.41; C16 -2.35 1.68 5.39; H17 -2.61 0.79 5.98; H18 -3.31 2.19 5.15; C19 -1.52 2.65 6.27; H20 -2.11 2.84 7.18; H21 -1.43 3.62 5.75; C22 0.76 -1.23 5.64; H23 0.60 -0.98 6.69; C24 1.90 -0.78 4.83; H25 2.71 -0.15 5.17; C26 1.76 -1.34 3.54; H27 2.41 -1.20 2.68; C28 0.49 -2.04 3.52; H29 0.08 -2.52 2.63; C30 -0.04 -2.11 4.86; H31 -0.95 -2.61 5.17; H(l) 1.48 5.66 2.11; H(l) -4.02 -0.53 2.16; H(l) 1.28 0.86 2.11"}}, "notes": ["Ir(cod)(Cp)* is bound differently on the clean face (C to 1 Ir), so the two faces' values are of unlike states.", "On the clean face, the reactants are still whole on both sides of the saddle, so it only changes how they're bound.", "In RPBE the reactant lies above the free molecule at this structure, so barriers and rates from that state mean little there."], "run_times": ["a search for a fragment's layers with the learned potential PET-MAD (200 atoms): 5,851 s on 16 vCPUs (AMD EPYC).", "anneals by molecular dynamics, and relaxations with a learned potential, and not DFT (168 atoms): 184 s on one shared H100.", "relaxations with a learned potential, and not DFT (168 atoms): 2 s on one shared H100.", "rev-vdW-DF2 relaxation of a slab in our DFT code, 4 runs (168 atoms): 226 to 295 s each on 16 vCPUs (AMD EPYC).", "a run of our DFT code that needed more memory, 3 runs (168 to 199 atoms): 299 to 315 s each on 16 vCPUs (AMD EPYC).", "rev-vdW-DF2 single point on a slab in our DFT code, with a search for lower electronic states, 3 runs (168 to 199 atoms): 1,034 to 1,844 s each on 32 vCPUs (AMD EPYC, Intel Xeon).", "a search for a fragment's poses with the learned potential PET-MAD (181 atoms): 1,373 s on 16 vCPUs (AMD EPYC).", "a search for a step's saddles with the learned potential PET-MAD, 3 runs (181 to 199 atoms): 2,660 to 11,821 s each on 16 vCPUs (AMD EPYC, Intel Xeon).", "a search for a fragment's poses among spectators with the learned potential PET-MAD (199 atoms): 1,009 s on 16 vCPUs (Intel Xeon).", "rev-vdW-DF2 search for a saddle and its ends in our DFT code, with the learned potential PET-MAD choosing the steps, 2 runs (199 atoms): 6,156 to 6,607 s each on 16 vCPUs (Intel Xeon).", "r²SCAN+rVV10 single point on a slab in our DFT code, with a search for lower electronic states, 2 runs (168 to 199 atoms): 865 to 874 s each on 16 vCPUs (AMD EPYC).", "optB88-vdW single point on a slab in our DFT code, with a search for lower electronic states, 2 runs (168 to 199 atoms): 310 to 313 s each on 16 vCPUs (AMD EPYC, Intel Xeon).", "RPBE single point on a slab in our DFT code, with a search for lower electronic states, 2 runs (168 to 199 atoms): 285 to 326 s each on 16 vCPUs (AMD EPYC, Intel Xeon).", "rev-vdW-DF2 single point on a slab in our DFT code, with a search for lower electronic states (168 atoms): 105 s on 16 vCPUs (AMD EPYC).", "rev-vdW-DF2 force constants of an adsorbate by finite differences in our DFT code, 6 runs (199 atoms): 1,867 to 4,822 s each on 16 vCPUs (AMD EPYC, Intel Xeon)."]}